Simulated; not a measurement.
{"formula": "Li4PaPu3S8", "space_group": "R-3m", "property": "relaxed structure and formation energy", "method": {"name": "r²SCAN", "program": "dft", "known_error": "On compounds of Pa to Cm in our tests, with or without rVV10, it missed over 50 measured formation enthalpies by 0.07 to 0.08 eV per atom and 147 volumes by 2.2% on average."}, "notes": ["A learned potential took the relaxation's first steps, and DFT finished it. No distortion of lower symmetry was looked for, except any that an order of spins or orbitals brings, so the crystal may be unstable against one.", "The values with spin–orbit coupling rest on a further run, with no atom moved and the spins started along c. All the others leave it out. With Pa to Cm we haven't tested the coupling's effect on the formation energy against measurement, and it can differ much between functionals and between programs.", "The hull is built from a list of measured and predicted phases of these elements, in the same method. Most of those were relaxed by a learned potential and then loosely by DFT, which in a few left the potential's cell as it was.", "In our tests the cohesive energies of Th to Cm missed by up to 1 eV per atom.", "The density takes Pu's mass number as 244.", "The states at the Fermi level are averaged over about 0.1 eV.", "A label such as Li1 counts that element's sites, in the structure's order.", "Our list of phases has no other structure of this formula, so none was compared.", "Few compounds of Pa have been made, so a missing competing phase is likelier than usual.", "A partly filled 5f shell has several states in r²SCAN, and a calculation can end in one that is up to 0.1 eV per atom above the lowest, with another gap and another ranking of the magnetic orders.", "The moments on protactinium and plutonium are the spins alone, without the orbital moment, which opposes the spin and is usually as large or larger. The real moments on protactinium and plutonium, and their order, may be quite different, or they may vanish. With five 5f electrons plutonium's real moment is about 1 μB at most, and with six it is zero, so a larger spin here doesn't mean a larger real moment.", "Protactinium and plutonium have no stable isotopes, so this crystal is radioactive.", "r²SCAN puts the filled 5f levels of protactinium and plutonium too high and the empty ones too low, which can close a gap, and then makes its magnetic order unreliable.", "r²SCAN can give a metal moments that are too large, or that the real one lacks, and can choose the wrong order."], "caution": "Some of these results are doubtful; see the notes after them.", "structure": {"cell": {"a": 8.034, "c": 18.51}, "sites": [["Li", "3a", 0, 0, 0], ["Li", "9e", 0.5, 0, 0], ["Pa", "3b", 0, 0, 0.5], ["Pu", "9d", 0.5, 0, 0.5], ["S", "6c", 0, 0, 0.2513], ["S", "18h", 0.1626, 0.8374, 0.5843]], "relaxed_in": "r²SCAN", "before_relaxation": {"source": "a calculated one from the Alexandria database", "left_out_as_compressed": true, "compared_with": "the relaxed cell, which is over 3% larger"}}, "values": {"formation_energy_eV_per_atom": -1.865, "energy_above_hull_meV_per_atom": 33, "cohesive_energy_eV_per_atom": 4.74, "band_gap_eV": 0.0, "states_at_fermi_level_per_eV_per_atom": 0.64, "unenhanced_sommerfeld_coefficient_mJ_per_K2_per_mol_of_atoms": 1.5, "density_g_per_cm3": 6.01, "volume_Å3_per_atom": 21.56, "magnetic_order": "ferromagnetic", "kind_of_order_is_decided_in_this_method": false, "net_moment_μB_per_formula_unit": 17.0, "formation_energy_with_spin_orbit_eV_per_atom": -1.846, "band_gap_with_spin_orbit_eV": 0.0, "states_at_fermi_level_with_spin_orbit_per_eV_per_atom": 0.62, "dimensions_of_bonding": 3, "is_polar": false, "nearest_neighbours_Å": {"Li–S": 2.75, "Pa–S": 2.75, "Pu–S": 2.8}, "neighbours": {"Li1": "6 S at 2.82 Å [LiS₆ octahedron, angles 86 to 94°]", "Li2": "6 S (4 at 2.75 and 2 at 2.77 Å) [LiS₆ octahedron, angles 87 to 93°]", "Pa": "6 S at 2.75 Å [PaS₆ octahedron]", "Pu": "6 S (2 at 2.80 and 4 at 2.82 Å) [PuS₆ octahedron, angles 86 to 94°]", "S1": "3 Li at 2.77 Å and 3 Pu at 2.80 Å", "S2": "1 Pa at 2.75 Å, 3 Li (2 at 2.75 and 1 at 2.82 Å) and 2 Pu at 2.82 Å"}, "shortest_distances_of_other_pairs_Å": {"Li–Pa": 3.86, "Li–Pu": 3.86}, "lowest_mixture_of_other_formulas": [{"formula": "Li2S", "space_group": "Fm-3m", "share_of_atoms": 0.375, "formation_energy_eV_per_atom": -1.511, "structure_is_from": "the Materials Project"}, {"formula": "Pu3S4", "space_group": "I-43d", "share_of_atoms": 0.303, "formation_energy_eV_per_atom": -2.21, "structure_is_by_analogy": true}, {"formula": "PaPu2S5", "space_group": "Pnma", "share_of_atoms": 0.231, "formation_energy_eV_per_atom": -2.109, "structure_is_by_analogy": true}, {"formula": "Pa7S12", "space_group": "P-6", "share_of_atoms": 0.091, "formation_energy_eV_per_atom": -1.924, "structure_is_by_analogy": true}], "energy_above_that_mixture_meV_per_atom": 33}, "notes_on_the_results": {"notes": ["Through its 6 S, Li1 shares edges with 6 Li and 6 Pu, and corners with 6 Pa. Through its 6 S, Li2 shares edges with 6 Li, 2 Pa and 4 Pu, and corners with 6 Pu. Through its 6 S, Pa shares edges with 6 Li and 6 Pu, and corners with 6 Li. Through its 6 S, Pu shares edges with 6 Li, 2 Pa and 4 Pu, and corners with 6 Li.", "The formation energy is relative to bcc Li, tetragonal Pa, distorted δ-Pu (not its usual form, antiferromagnetic in r²SCAN, unlike the real metal) and orthorhombic S₈.", "The magnetic order is undecided, since the lowest states are too close to rank with confidence."]}, "run_times": {"relaxation_and_ground_state": ["The learned potential PET-OMat, first guess at the structure, which DFT may not use (16 atoms): 9 s on 4 vCPUs (AMD EPYC).", "r²SCAN single point (16 atoms, 3×3×3 k-mesh, spin-polarised): 47 s on 4 vCPUs (Intel Xeon).", "r²SCAN single point, 17 runs (spin-polarised, light settings): from 21 s (16 atoms, 5×5×5 k-mesh) to 13 min (32 atoms, 108 k-points) on 16 vCPUs, summing to 56 min.", "r²SCAN single point (32 atoms, 108 k-points, spin-polarised, light settings): 25 min on 32 vCPUs (Intel Xeon).", "r²SCAN relaxation, 5 runs (spin-polarised): from 42 s (16 atoms, 5×5×5 k-mesh, 4 steps) to 23 min (64 atoms, 169 k-points, 4 steps) on 16 vCPUs, summing to 37 min.", "r²SCAN single point, with its SCF unconverged (32 atoms, 108 k-points, spin-polarised, light settings): 9.1 min on 16 vCPUs (AMD EPYC).", "r²SCAN single point with band energies, 2 runs (16 atoms, 676 k-points, spin-polarised): 72 s (bands at 15 k-points) and 3.0 min (bands at 91 k-points) on 16 vCPUs.", "r²SCAN single point with density of states (16 atoms, 4×4×4 k-mesh, 8×8×8 k-mesh for the density of states, spin-polarised): 64 s on 16 vCPUs (Intel Xeon).", "r²SCAN+SOC single point with density of states (16 atoms, 4×4×4 k-mesh, 8×8×8 k-mesh for the density of states): 8.4 min on 16 vCPUs (Intel Xeon).", "Together these used 44 vCPU-hours."]}}